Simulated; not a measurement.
{"formula": "Ra2GdCu2CoO7", "space_group": "Pmmm", "property": "magnetic ground state among collinear orders", "method": {"name": "r²SCAN+U (U = 2.3 eV on Co)", "program": "dft", "known_error": "On oxides and halides with a U in our tests, it told rightly whether a magnet has a net moment or is an antiferromagnet in 158 of 184, missed measured ordered moments by 0.3 μB on average, and gave an order to 10 of 11 that really have none."}, "notes": ["The moments are spins alone, and a site's is that within a sphere whose radius is about 0.4 of its atom's shortest bond.", "A label such as O4 counts that element's sites, in the structure's order.", "Nearly all the compounds of Ra from which the hull is built are copies of like elements' compounds, so a missing competing phase is likelier than usual.", "r²SCAN binds monovalent Cu in oxides too weakly against divalent Cu and the metal, by about 0.1 eV for each Cu atom in our test against measurement. So it makes Cu₂O unstable against CuO and Cu, though the real one is stable."], "caution": "Some of these results are doubtful; see the notes after them.", "values": {"magnetic_order": "antiferromagnetic", "kind_of_order_is_decided_in_this_method": true, "net_moment_μB_per_formula_unit": 0.0, "site_moments_μB": {"Gd": [6.89, -6.89], "Cu": [0.5, -0.5], "Co": [1.7, -1.7], "O4": [0.07, -0.07]}, "list_of_orders": [{"order": "the ground state's order (spins opposed in all of the Co–Co pairs at 3.88 Å, all at 3.91 Å and half of the Co–Gd pairs at 6.65 Å)", "energy_meV_per_magnetic_atom": -41}, {"order": "parallel spins (0.1 μB on Cu)", "energy_meV_per_magnetic_atom": 0}, {"order": "Co opposed to Gd (spins opposed in none of the Co–Co pairs at 3.88 Å, none at 3.91 Å and all of the Co–Gd pairs at 6.65 Å) (0.2 μB on Cu)", "energy_meV_per_magnetic_atom": 3.0}]}, "structure": {"cell": {"a": 3.898, "b": 3.892, "c": 12.103}, "sites": [["Ra", "2q", 0, 0, 0.3133], ["Gd", "1a", 0, 0, 0], ["Cu", "2t", 0.5, 0.5, 0.1325], ["Co", "1h", 0.5, 0.5, 0.5], ["O", "1d", 0.5, 0, 0.5], ["O", "2r", 0, 0.5, 0.1209], ["O", "2s", 0.5, 0, 0.1199], ["O", "2t", 0.5, 0.5, 0.3517]], "relaxed_in": "r²SCAN+U (U = 2.3 eV on Co)", "starting_structure": "a guess, made by putting other elements into another crystal's structure, with its cell estimated from like compounds, by learned potentials and a fit to DFT's volumes"}, "ground_state": {"method": "r²SCAN+U", "program": "dft", "energy_above_hull_meV_per_atom": 26}, "notes_on_the_results": {"notes": ["By their coarse meshes of k-points, the list's energies can be several meV off.", "Co spins are opposed in all of the Co–Co pairs at 3.90 Å and in none at 5.51 Å. Gd spins are opposed in all of the Gd–Gd pairs at 3.90 Å and in none at 5.51 Å. The spins form (111) layers 1.3 Å apart, two up and two down. The pairs of Cu and Co spins that O bridges at over 140° are Co–O–Co at 3.89 Å (180°), all opposed; and Cu–O–Cu at 3.90 Å (171 to 172°), all opposed.", "This is the lowest state found from 18 collinear starts. The list's distances and energies, per Gd or Co atom, are from rougher runs with fewer k-points, on the structure relaxed from parallel spins. With the two compared states relaxed and with the full k-points, this state lies 45 meV per Gd or Co atom below parallel spins. The list leaves out further states, from −32 up. In the list, the states at 0 and +3.0 are metals.", "The electrons with a U may settle in several states, and this is the lowest that a search found in this cell. The orbitals with a U have less symmetry than the starting structure, and the atoms were free to follow. A run that starts from free atoms' orbitals, with high parallel spins, ends instead in a metal. Before DFT's relaxation, which may have begun from a structure that a learned potential had relaxed, that lies 3 meV per atom above the lowest state that a search of the orbitals finds.", "Its bands and formation energy have no values with spin–orbit coupling, since the further runs for that didn't find the crystal's magnetic state again.", "The sizes of their spin moments in μB with the coupling, and in brackets without it, are: Gd 6.86 (6.89), Cu 0.49 (0.48), Co 1.70 (2.71), O 0.02 (0.00 to 0.23).", "The crystal has moments on Cu, which has no U, and in our tests on such compounds the gap in r²SCAN+U was typically a third of HSE06's."]}}